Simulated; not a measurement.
{"material": "amorphous SiO₂/largely crystalline HfO₂ with an oxide layer of 75% B and 25% Ce", "family": "dipole layers between amorphous silica and largely crystalline hafnia", "design": {"dopant": "B", "codopant": "Ce", "share": 25}, "added_cations_1e14_per_cm2": {"B": 5.44, "Ce": 1.81}, "method": "Learned potentials made this structure. NEP89 quenched the two films, and PET-MAD relaxed them, and then, with every mass set to 25 u, melted the middle of the stack at 5000 K, held it at 3200 K for 4.5 ps, cooled it to 1400 K in 9 ps and then to 100 K, and relaxed it. r²SCAN at 500 eV (PAW, Γ point, dipole correction) then relaxed it for up to 12 steps, towards 0.12 eV/Å. Atoms tagged 0 stayed where the potentials put them, and those tagged 2 moved as one body. The undoped stacks' and crystalline oxides' values were calculated beforehand in the DFT code, with the same PAW files. A threshold shift is the vacuum step of a blank, which is the same stack with a layer of HfO₂, less this stack's.", "check_against_measurements": "This method missed its check: for six elements, differences between mean shifts were 0.32 V off, where 0.25 was allowed and predicting no change gives 0.44. That supports a large change's direction, and not its size. The other quantities are unchecked. No measured shift was compared for B. No measured shift was compared for Ce.", "limits": "There is no silicon channel, gate metal or fixed charge, and the layer was put at the interface by hand. The potentials have no explicit long-range electrostatics. PET-MAD's energies favour large dipoles more than r²SCAN's do, so it probably exaggerates differences between layers. The slab's free faces can set its gap. The melt's height is fixed by an assumed volume for each oxide, which the added thickness mostly repeats.", "note": "This is one small glass. Its step scatters from glass to glass by 0.6 to 1.2 V, depending on the layer, so only the mean of many is a prediction. A state's shares are as the DFT code divides it among the atoms, and another division would give other shares.", "zero_of_the_shifts": "The blank only adds HfO₂ to HfO₂, which should shift nothing, yet its vacuum step lies 0.26 ± 0.05 V from that of the stack with no layer, for an unknown cause. So the zero of these shifts is unsure by about that much, and those from the blank were mostly more negative than the measured ones.", "threshold_shift_of_all_cells_V": {"mean": -0.508, "standard_error": 0.073, "cells": 122, "mean_from_the_stack_with_no_layer": -0.241}, "r2SCAN": {"vacuum_step_hafnia_less_silica_eV": 0.095, "slab_gap_eV": 0.547, "highest_filled_state_shares": {"O": 0.93, "Si": 0.0, "Hf": 0.03, "Ce": 0.0, "B": 0.03}, "lowest_empty_state_shares": {"O": 0.04, "Si": 0.0, "Hf": 0.0, "Ce": 0.95, "B": 0.0}, "threshold_shift_V": -1.384, "largest_force_left_eV_per_angstrom": 0.138, "dopants": {"B": {"effective_coordination_number": 2.94, "oxygen_bond_angstrom": 1.369, "share_of_its_oxygens_on_Si": 0.44, "share_of_its_oxygens_on_Hf": 0.19}, "Ce": {"effective_coordination_number": 4.14, "oxygen_bond_angstrom": 2.182, "share_of_its_oxygens_on_Si": 0.22, "share_of_its_oxygens_on_Hf": 0.33}}, "Si_O_Si_bridges": 43, "oxygens_on_one_Si": 10, "O_O_bonds": 0}, "structure_from_the_learned_potentials": {"cell_angstrom": [10.5, 10.5, 29.0], "elements": "O O O Si O Si Si Si Si O O O Si O O Si O O Si O Si O O Si O Si O Si O Si O O O O O Si O O Si O Si O O O O O O Si O O O O O O O Si O Si Si Si Si O Si O O O O O Si O O O O Hf O Hf Hf O O O O O O O O O Hf Hf O O O Hf O Hf O O O O Hf O Hf O O O Hf O Hf Hf O O O O Hf Hf Hf O Hf Hf O Hf O O O Hf Hf Hf O O O Hf O Hf O O O O O O O O Hf O O O Ce O O B B B O O O O O O B O Ce B O O O B O", "tags": "101001111001011111000011000010001111110101010010000100011110101101010100221221221222211121211122222122112111212212211112111122121221112121111222111111111111111111111", "positions_angstrom": [[2.818, 5.35, 10.233], [8.64, 5.703, 7.62], [1.92, 9.695, 9.213], [5.654, 4.928, 6.811], [6.681, 10.021, 8.92], [5.434, 0.503, 8.904], [0.155, 3.746, 11.804], [3.3, 6.534, 11.26], [1.59, 4.809, 9.332], [6.353, 4.644, 8.257], [8.553, 8.902, 7.502], [0.793, 2.321, 12.262], [1.719, 0.686, 8.601], [8.971, 10.376, 12.511], [7.628, 5.957, 11.901], [9.797, 9.564, 11.395], [6.599, 0.67, 12.327], [0.77, 10.14, 11.584], [2.967, 1.622, 6.032], [2.766, 3.223, 5.721], [8.082, 9.222, 9.0], [2.188, 3.916, 8.09], [7.683, 7.835, 9.855], [1.478, 1.08, 11.453], [8.873, 7.211, 5.473], [7.969, 4.474, 8.467], [9.904, 9.843, 5.461], [2.728, 4.519, 6.675], [9.078, 3.626, 12.221], [0.227, 0.651, 6.002], [0.451, 7.987, 6.843], [4.494, 1.259, 5.539], [6.499, 3.406, 11.666], [9.23, 9.937, 9.899], [8.301, 4.423, 9.993], [3.197, 8.718, 9.089], [1.516, 1.59, 9.91], [7.076, 8.536, 12.387], [8.563, 2.838, 6.079], [2.95, 0.822, 11.997], [8.208, 5.837, 6.05], [5.265, 1.405, 10.262], [2.876, 1.287, 7.626], [3.534, 8.986, 16.198], [8.455, 3.114, 7.693], [5.592, 3.574, 5.945], [0.594, 5.029, 12.66], [9.53, 8.482, 6.289], [0.432, 0.506, 7.618], [6.58, 5.996, 6.002], [1.726, 0.815, 5.34], [3.637, 7.898, 10.425], [4.114, 5.325, 6.936], [0.811, 6.047, 8.629], [7.326, 1.817, 5.664], [7.941, 7.51, 11.441], [9.402, 10.014, 18.091], [3.0, 10.312, 15.468], [7.48, 10.0, 13.007], [1.43, 6.865, 7.377], [5.806, 1.906, 11.705], [1.761, 5.754, 6.226], [7.819, 4.373, 11.52], [0.516, 4.028, 10.255], [8.563, 4.352, 5.394], [4.47, 5.903, 12.177], [5.712, 1.647, 7.778], [4.32, 9.83, 8.697], [5.797, 2.002, 6.207], [9.518, 7.967, 11.651], [2.737, 7.598, 8.007], [9.898, 2.016, 5.698], [8.251, 3.088, 21.846], [9.724, 10.087, 23.231], [1.613, 1.434, 20.016], [9.726, 3.087, 23.231], [1.887, 8.336, 22.128], [6.855, 8.354, 20.035], [0.52, 4.835, 23.599], [3.0, 6.586, 21.843], [9.642, 9.488, 15.39], [5.721, 6.588, 21.649], [8.579, 1.338, 23.66], [3.328, 4.837, 23.657], [8.249, 6.59, 21.847], [1.397, 10.174, 15.073], [5.556, 3.122, 19.48], [2.621, 8.168, 17.81], [0.52, 8.337, 23.602], [6.844, 6.657, 18.095], [5.72, 10.087, 21.65], [5.602, 10.086, 19.556], [6.868, 4.823, 19.961], [0.24, 6.585, 19.514], [0.474, 3.086, 21.643], [5.768, 1.336, 23.606], [3.002, 3.087, 21.843], [8.58, 8.339, 23.66], [4.474, 3.086, 23.233], [4.428, 1.213, 19.447], [7.138, 1.338, 22.135], [3.327, 1.338, 23.656], [1.622, 4.822, 20.051], [1.968, 10.179, 18.255], [7.139, 4.838, 22.133], [6.9, 10.073, 18.022], [5.372, 6.697, 19.427], [0.38, 10.062, 19.517], [0.471, 10.086, 21.644], [8.19, 4.976, 16.148], [0.472, 6.587, 21.644], [8.581, 4.84, 23.659], [8.228, 8.343, 18.478], [7.136, 8.338, 22.136], [1.889, 4.835, 22.128], [9.623, 1.4, 19.657], [2.93, 4.852, 18.454], [2.85, 1.573, 18.213], [9.583, 4.785, 19.692], [4.471, 10.086, 23.234], [1.607, 8.243, 19.881], [6.03, 5.64, 15.222], [1.602, 3.189, 18.032], [8.094, 4.953, 18.294], [1.888, 1.337, 22.127], [9.725, 6.587, 23.231], [9.6, 8.334, 19.929], [5.769, 4.836, 23.604], [9.439, 3.11, 17.664], [4.472, 6.586, 23.234], [5.724, 3.086, 21.649], [0.242, 3.101, 19.522], [0.893, 3.797, 15.161], [4.354, 8.568, 19.208], [3.327, 8.337, 23.655], [4.008, 6.487, 17.884], [0.52, 1.338, 23.599], [6.925, 1.343, 19.986], [1.543, 6.348, 17.991], [6.975, 3.067, 18.041], [8.186, 1.269, 18.249], [2.999, 10.087, 21.844], [8.248, 10.088, 21.847], [5.768, 8.337, 23.608], [4.849, 4.576, 13.867], [2.027, 6.871, 12.238], [8.638, 1.101, 16.045], [2.109, 4.319, 14.892], [3.764, 1.04, 13.057], [0.503, 9.353, 15.758], [3.326, 3.778, 15.151], [4.371, 4.913, 19.879], [9.306, 6.666, 18.041], [0.883, 8.436, 16.641], [7.217, 3.795, 14.373], [7.494, 10.086, 14.61], [8.634, 10.386, 15.361], [2.276, 5.56, 14.194], [9.392, 3.169, 15.513], [1.598, 5.863, 13.045], [3.836, 0.207, 14.089], [4.146, 3.251, 18.015], [3.222, 1.123, 16.357], [7.142, 4.842, 15.26], [4.629, 2.16, 12.841]]}, "structure_after_r2SCAN": {"cell_angstrom": [10.5, 10.5, 29.0], "elements": "O O O Si O Si Si Si Si O O O Si O O Si O O Si O Si O O Si O Si O Si O Si O O O O O Si O O Si O Si O O O O O O Si O O O O O O O Si O Si Si Si Si O Si O O O O O Si O O O O Hf O Hf Hf O O O O O O O O O Hf Hf O O O Hf O Hf O O O O Hf O Hf O O O Hf O Hf Hf O O O O Hf Hf Hf O Hf Hf O Hf O O O Hf Hf Hf O O O Hf O Hf O O O O O O O O Hf O O O Ce O O B B B O O O O O O B O Ce B O O O B O", "tags": "101001111001011111000011000010001111110101010010000100011110101101010100221221221222211121211122222122112111212212211112111122121221112121111222111111111111111111111", "positions_angstrom": [[2.816, 5.374, 10.229], [8.64, 5.703, 7.62], [1.925, 9.692, 9.205], [5.654, 4.928, 6.811], [6.681, 10.021, 8.92], [5.441, 0.511, 8.902], [0.195, 3.817, 11.811], [3.34, 6.579, 11.209], [1.594, 4.814, 9.33], [6.353, 4.644, 8.257], [8.553, 8.902, 7.502], [0.816, 2.392, 12.262], [1.719, 0.686, 8.601], [8.904, 10.518, 12.434], [7.643, 6.035, 11.908], [9.773, 9.658, 11.388], [6.491, 0.733, 12.341], [0.749, 10.212, 11.595], [2.967, 1.622, 6.032], [2.766, 3.223, 5.721], [8.082, 9.222, 9.0], [2.188, 3.916, 8.09], [7.679, 7.872, 9.894], [1.501, 1.13, 11.49], [8.873, 7.211, 5.473], [7.969, 4.474, 8.467], [9.904, 9.843, 5.461], [2.728, 4.519, 6.675], [9.124, 3.771, 12.262], [0.227, 0.651, 6.002], [0.451, 7.987, 6.843], [4.494, 1.259, 5.539], [6.569, 3.446, 11.659], [9.239, 9.963, 9.866], [8.315, 4.462, 9.992], [3.214, 8.735, 9.06], [1.579, 1.587, 9.925], [7.084, 8.62, 12.455], [8.563, 2.838, 6.079], [2.932, 0.848, 12.128], [8.208, 5.837, 6.05], [5.269, 1.454, 10.23], [2.876, 1.287, 7.626], [3.491, 9.494, 16.393], [8.455, 3.114, 7.693], [5.592, 3.574, 5.945], [0.718, 5.112, 12.588], [9.53, 8.482, 6.289], [0.432, 0.506, 7.618], [6.58, 5.996, 6.002], [1.726, 0.815, 5.34], [3.707, 7.922, 10.372], [4.114, 5.325, 6.936], [0.811, 6.047, 8.629], [7.326, 1.817, 5.664], [7.939, 7.597, 11.488], [9.233, 10.631, 18.174], [3.038, 10.842, 15.664], [7.45, 10.125, 13.02], [1.43, 6.865, 7.377], [5.789, 1.992, 11.664], [1.761, 5.754, 6.226], [7.852, 4.457, 11.526], [0.516, 4.032, 10.242], [8.563, 4.352, 5.394], [4.522, 5.942, 12.1], [5.712, 1.647, 7.778], [4.321, 9.855, 8.659], [5.797, 2.002, 6.207], [9.508, 8.069, 11.696], [2.737, 7.598, 8.007], [9.898, 2.016, 5.698], [8.056, 3.708, 21.977], [9.529, 10.707, 23.361], [1.428, 2.038, 20.134], [9.531, 3.708, 23.362], [1.692, 8.957, 22.258], [6.664, 8.967, 20.16], [0.325, 5.456, 23.729], [2.805, 7.207, 21.974], [9.683, 10.133, 15.377], [5.526, 7.209, 21.78], [8.384, 1.959, 23.79], [3.133, 5.458, 23.788], [8.054, 7.211, 21.978], [1.447, 10.783, 15.207], [5.386, 3.742, 19.614], [2.456, 8.75, 17.973], [0.324, 8.958, 23.732], [6.635, 7.29, 18.2], [5.525, 10.708, 21.78], [5.396, 10.69, 19.706], [6.671, 5.477, 20.059], [0.041, 7.183, 19.635], [0.278, 3.707, 21.774], [5.573, 1.957, 23.737], [2.807, 3.708, 21.973], [8.384, 8.96, 23.79], [4.279, 3.706, 23.364], [4.246, 1.843, 19.608], [6.942, 1.959, 22.265], [3.132, 1.958, 23.787], [1.401, 5.427, 20.184], [1.787, 10.793, 18.372], [6.944, 5.458, 22.264], [6.7, 10.683, 18.163], [5.19, 7.305, 19.592], [0.198, 10.675, 19.64], [0.276, 10.706, 21.775], [7.982, 5.423, 16.229], [0.276, 7.208, 21.775], [8.385, 5.46, 23.789], [8.036, 8.97, 18.605], [6.94, 8.959, 22.267], [1.694, 5.456, 22.258], [9.419, 2.002, 19.804], [2.751, 5.458, 18.632], [2.7, 2.167, 18.357], [9.382, 5.341, 19.688], [4.276, 10.707, 23.365], [1.406, 8.855, 19.991], [5.738, 5.823, 15.338], [1.442, 3.786, 18.16], [7.854, 5.624, 18.378], [1.693, 1.958, 22.258], [9.53, 7.208, 23.361], [9.408, 8.954, 20.034], [5.574, 5.457, 23.734], [9.338, 3.495, 17.672], [4.277, 7.206, 23.364], [5.528, 3.707, 21.78], [0.078, 3.68, 19.661], [0.799, 4.022, 15.146], [4.156, 9.176, 19.388], [3.132, 8.958, 23.786], [3.83, 7.085, 18.065], [0.324, 1.958, 23.729], [6.739, 1.956, 20.103], [1.355, 6.942, 18.14], [6.85, 3.684, 18.177], [7.98, 1.843, 18.41], [2.804, 10.708, 21.974], [8.053, 10.709, 21.977], [5.572, 8.958, 23.739], [4.825, 4.679, 13.835], [2.114, 6.982, 12.212], [8.377, 1.57, 15.998], [2.027, 4.403, 14.766], [3.751, 1.274, 13.122], [0.507, 9.966, 15.829], [3.169, 3.67, 14.738], [4.18, 5.509, 20.05], [9.107, 7.296, 18.138], [0.802, 9.03, 16.721], [7.137, 4.203, 14.407], [7.478, 10.338, 14.609], [8.549, 10.843, 15.362], [2.276, 5.714, 14.218], [9.251, 3.572, 15.639], [1.669, 5.986, 13.023], [3.901, 0.67, 14.284], [3.991, 3.882, 18.139], [3.307, 1.627, 16.581], [6.955, 5.202, 15.351], [4.584, 2.365, 12.716]]}, "run_times": ["melt and quench of 2 cells with the learned potential PET-MAD, 64 runs (165 atoms): 2,127 to 4,550 s each on 4 vCPUs (AMD EPYC, Intel Xeon).", "r²SCAN relaxation, 126 runs (165 atoms): 375 to 9,217 s each on 16 vCPUs (AMD EPYC, Intel Xeon).", "HSE06 single point, 3 runs (165 atoms): 893 to 955 s each on 16 vCPUs (Intel Xeon).", "r²SCAN relaxation, with no result as it passed its time limit: 21,604 s on 16 vCPUs (Intel Xeon)."]}